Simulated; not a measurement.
{"formula": "KTlRuCl6", "space_group": "C2", "property": "Bader charges", "method": {"name": "r²SCAN+rVV10, with Bader's analysis of the density", "program": "our DFT code", "known_error": "In our tests on over 100 crystals, our DFT code's and VASP's mean charges of an element differed by 0.01 e in the median, and by about 0.3 e at most, in perchlorates, where our DFT code's match a calculation with all the electrons."}, "notes": ["A Bader charge is not an oxidation state: in a salt it's usually smaller, and in an alloy it also counts how the atoms share the space.", "Our own script averages the atoms' charges, and gives any maximum of the density on a bond between two like atoms of a non-metal or metalloid to those atoms.", "The values leave out spin–orbit coupling.", "The remaining notes are on the crystal's structure and ground state.", "Without a U, the gap in r²SCAN+rVV10 of a compound with moments on an open d shell can be several times too narrow.", "The magnetic orders were compared without spin–orbit coupling, which is strong on Ru, and can change which is lowest.", "r²SCAN+rVV10 can choose the wrong magnetic order, or give one to a crystal that really has none."], "caution": "The crystal's structure or ground state is in some doubt; see the notes after the results.", "values": {"mean_charges_e": {"K": 0.88, "Tl": 0.78, "Ru": 1.42, "Cl": -0.51}, "mean_basin_volumes_Å3": {"K": 22.1, "Tl": 32.5, "Ru": 12.6, "Cl": 29.9}}, "structure": {"cell": {"a": 8.097, "b": 10.029, "c": 6.699, "beta": 101.46}, "sites": [["K", "2a", 0, 0, 0], ["Tl", "2b", 0, 0.312, 0.5], ["Ru", "2a", 0, 0.5667, 0], ["Cl", "4c", 0.1537, 0.5673, 0.7382], ["Cl", "4c", 0.1744, 0.7288, 0.1819], ["Cl", "4c", 0.1798, 0.4034, 0.1739]], "relaxed_in": "r²SCAN+rVV10", "starting_structure": "a calculated one from the Alexandria database"}, "ground_state": {"method": "r²SCAN+rVV10", "program": "our DFT code", "energy_above_hull_meV_per_atom": 100, "magnetic_order": "antiferromagnetic"}, "notes_on_the_results": {"notes": ["The basins leave out 8% of the cell, where the density is under 0.001 electrons per bohr³.", "The remaining notes are on the crystal's structure and ground state.", "The crystal's relaxation began in space group P312 with 9 atoms in the primitive cell, and didn't keep that symmetry."]}, "run_times": {"this_property": ["Our DFT code, r²SCAN+rVV10 single point with Bader charges (18 atoms, 80 k-points, spin-polarised): 68 s on 16 vCPUs (Intel Xeon)."]}}